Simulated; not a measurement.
{"formula": "Ca4Bi2N", "space_group": "I4/mmm", "property": "optical response and colour of a metal", "method": {"name": "r²SCAN+rVV10", "program": "dft", "known_error": "In our tests on 21 metals, its reflectance near 633 nm missed the measured one by 4 percentage points in the median, but by 19 to 28 in copper, TiN and AuAl₂, and in an earlier test by 38 in VN."}, "notes": ["The spectrum is that of independent particles, without local fields or spin–orbit coupling. The free electrons' damping isn't calculated, but taken as 0.1 eV. The transitions between bands are smeared by 0.1 eV, and their lifetimes, which would smooth peaks and dips, are left out.", "A reflectance is a flat surface's at normal incidence, and the colour is that of its mirror reflection in daylight. They and ε are means over polarisations. The film is free-standing and has that mean ε, and the sunlight is AM1.5G. The sphere is far smaller than the wavelength, and a value for a range is a mean over photon energy. The dip is the lowest clear local minimum from 390 to 750 nm, and its place is only rough.", "The lowest plasmon is taken as the first energy at which ε₁ rises through zero with an ε₂ under 2, or under 5 if that zero is sharp. The strongest peak of energy loss can lie far higher."], "values": {"unscreened_plasma_energy_of_free_electrons_eV": 2.49, "least_unscreened_plasma_energy_over_polarisations_eV": 2.19, "polarisation_of_plasmon_and_onset": "across c", "lowest_plasmon_eV": 1.58, "interband_onset_eV": null, "width_of_clear_window_above_plasmon_eV": 0.0, "reflectance_percent": {"450 nm": 27, "550 nm": 18, "633 nm": 11, "650 nm": 9}, "permittivity_at_633_nm": {"ε1": 3.9, "ε2": 0.26}, "dip_in_reflectance": {"wavelength_nm": 690, "reflectance_percent": 5}, "interband_ε2": {"0.5 eV": 11, "0.75 eV": 10, "1 eV": 12, "1.25 eV": 7.0, "1.5 eV": 4.0, "2 eV": 0.17, "3 eV": 3.5, "5 eV": 8.6}, "colour_CIELAB": {"L*": 49, "a*": -4, "b*": -17, "C*": 17}, "sunlight_absorbed_by_an_opaque_piece_percent": 68, "daylight_through_a_10_nm_film_percent": 88, "width_of_hyperbolic_range_eV": 0.0, "absorption_of_a_small_sphere_in_water_um2_per_um3": {"400 to 700 nm": 2.0, "700 to 1350 nm": 17}, "mean_interband_ε2_from_800_to_2500_nm": 9.3}, "structure": {"cell": {"a": 4.806, "c": 16.148}, "sites": [["Ca", "4c", 0, 0.5, 0], ["Ca", "4e", 0, 0, 0.1553], ["Bi", "4e", 0, 0, 0.3571], ["N", "2a", 0, 0, 0]], "relaxed_in": "r²SCAN+rVV10", "starting_structure": "a calculated one from the Alexandria database"}, "ground_state": {"method": "r²SCAN+rVV10", "program": "dft", "energy_above_hull_meV_per_atom": 56, "magnetic_order": "none"}, "notes_on_the_results": {"notes": ["The free electrons' plasma energy is 2.49 eV (2.6 across c and 2.2 along c). The plasmon is given for light polarised across c, where the crystal conducts best. That polarisation's ε₁ first rises through zero at 0.88 eV, but with an ε₂ of 10 that is too damped to count as a plasmon. The lowest zero that is sharp, or has little loss, is the plasmon at 1.58 eV. By axis, the lowest plasmons are: 1.58 eV (a zero at 0.88 eV is too damped) across c and 1.76 eV (a zero at 0.71 eV is too damped) along c.", "Up to 8 eV, the mean ε₂ of the transitions between bands has local peaks of 13 at 1.0 eV, 14 at 3.6 eV and 12 at 4.6 eV. For light polarised across c, the ε₂ of the transitions between bands is already over 1 at 0.3 eV, the lowest energy that is looked at, so no onset is given. But it falls under 1 higher up. Counting only energies below 5 eV, it stays there longest from 1.61 eV, and that stretch ends at 2.51 eV. It is over 1 at the plasmon, so no clear window, in which it would stay under 1, opens there.", "At 633 nm, depending on the polarisation, it reflects 13% across c and 7% along c, a contrast of 5 points by the unrounded values.", "Between 0.5 and 5 eV, a small sphere of it in water absorbs with its most prominent peak at 1.35 eV, where its cross-section for each volume is 43 μm² per μm³ and ε is −3.1 + 2.6i for the polarisation that absorbs most. By 5 eV that cross-section has risen further, to 53. The sphere's plasmon needs ε₁ near −3.5 and a small ε₂.", "From 5.01 eV to 5.77 eV, ε₁ is negative for one polarisation and positive for another, and that is the widest of several such stretches. But to count as hyperbolic it has to be larger in size than ε₂ in both, and no such range is 0.05 eV wide. Within that stretch it comes nearest at 5.60 eV, where ε is −3.1 + 5.6i across c and 2.1 + 6.6i along c."]}, "run_times": {"this_property": ["r²SCAN+rVV10 single point with independent-particle optics (7 atoms, 392 k-points, 196-point k-mesh for the optics, 110 bands, k·p interpolation between the k-points): 53 s on 4 vCPUs (AMD EPYC)."]}}